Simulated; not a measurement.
{"formula": "BaMgO2", "space_group": "P3_121", "property": "Bader charges", "method": {"name": "r²SCAN, with Bader's analysis of the density", "program": "our DFT code", "known_error": "In our tests on over 100 crystals, our DFT code's and VASP's mean charges of an element differed by 0.01 e in the median, and by about 0.3 e at most, in perchlorates, where our DFT code's match a calculation with all the electrons."}, "notes": ["A Bader charge is not an oxidation state: in a salt it's usually smaller, and in an alloy it also counts how the atoms share the space.", "Our own script averages the atoms' charges, and gives any maximum of the density on a bond between two like atoms of a non-metal or metalloid to those atoms.", "The remaining notes are on the crystal's structure and ground state.", "The gap in r²SCAN is typically 20 to 30% too narrow, by our tests."], "values": {"mean_charges_e": {"Ba": 1.5, "Mg": 1.72, "O": -1.61}, "mean_basin_volumes_Å3": {"Ba": 25.3, "Mg": 5.1, "O": 18.7}}, "structure": {"cell": {"a": 5.901, "c": 6.753}, "sites": [["Ba", "3a", 0.3453, 0, "1/3"], ["Mg", "3b", 0.4248, 0, "5/6"], ["O", "6c", 0.1308, 0.702, 0.9599]], "relaxed_in": "r²SCAN", "starting_structure": "a calculated one from the Materials Project"}, "ground_state": {"method": "r²SCAN", "program": "our DFT code", "energy_above_hull_meV_per_atom": 55, "magnetic_order": "none"}, "run_times": {"this_property": ["Our DFT code, r²SCAN single point with Bader charges (12 atoms, 243 k-points): 17 s on 4 vCPUs (AMD EPYC)."]}}